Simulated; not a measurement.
{"formula": "NaSrInAs2", "space_group": "C2/m", "property": "band gap", "method": {"name": "HSE06, without phonons or spin–orbit coupling, but for the values that name the coupling", "program": "dft", "known_error": "In our tests on 27 semiconductors to which it gave under 1 eV, HSE06 missed the measured gap by 0.2 eV on average."}, "values": {"band_gap_eV": 0.84, "gap_type": "direct", "valence_top_at": "Γ", "conduction_bottom_at": "Γ", "least_direct_gap_eV": 0.84, "band_gap_with_spin_orbit_eV": 0.81}, "structure": {"cell": {"a": 15.747, "b": 4.408, "c": 10.775, "beta": 129.76}, "sites": [["Na", "4i", 0.1452, 0, 0.3987], ["Sr", "4i", 0.2814, 0, 0.8587], ["In", "4i", 0.4564, 0, 0.3103], ["As", "4i", 0.0868, 0, 0.8713], ["As", "4i", 0.3351, 0, 0.4072]], "relaxed_in": "r²SCAN+rVV10", "starting_structure": "a calculated one from the Alexandria database"}, "ground_state": {"method": "r²SCAN+rVV10", "program": "dft", "energy_above_hull_meV_per_atom": 65, "band_gap_eV": 0.55, "magnetic_order": "none"}, "notes_on_the_results": {"notes": ["The gap with spin–orbit coupling is HSE06's, less the 0.03 eV that the coupling takes from the gap in r²SCAN on this structure."]}, "run_times": {"this_property": ["HSE06 single point with band energies (10 atoms, 72 k-points, bands at 4 k-points): 66 s on 16 vCPUs (Intel Xeon).", "r²SCAN single point, 2 runs (10 atoms): 12 s (40 k-points) and 18 s (135 k-points) on 4 vCPUs (Intel Xeon).", "r²SCAN single point with band energies (10 atoms, 81 k-points, bands at 147 k-points): 24 s on 16 vCPUs (Intel Xeon).", "r²SCAN single point with band energies, 2 runs (10 atoms, 81 k-points): 16 s (bands at 10 k-points) and 18 s (bands at 15 k-points) on 4 vCPUs (Intel Xeon).", "r²SCAN+SOC single point with band energies (10 atoms, 60 k-points, with a search for the band edges over many further k-points): 17 s on 16 vCPUs (Intel Xeon).", "Together these used 33 vCPU-minutes.", "Of these, the runs added for a study of the band edges with spin–orbit coupling (methods run: r²SCAN, r²SCAN+SOC) used 15 vCPU-minutes.", "A calculation may also rest on runs that weren't added for it."]}}